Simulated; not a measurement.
{"formula": "Cs2KCoF6", "space_group": "Immm", "property": "surface energy and band edges", "of": {"face": "(0 0 1)", "terminations": ["KCoF4, with F at 1.95 Å beneath it as cut", "F, with 2 Cs at 0.31 Å beneath it as cut"]}, "method": {"name": "r²SCAN+U (U = 2.3 eV on Co) on a slab", "program": "dft", "known_error": "Magnets with a gap are untested, and on ten faces of other crystals ionisation energies were on average 0.8 eV too low in r²SCAN and 0.4 eV off in HSE06, and up to 1.7 and 1.1 too low. No slab in those tests had a U."}, "notes": ["The slab was started in the crystal's magnetic order, and no other was tried at the face.", "The band edges are the crystal's own, and leave out the face's states in the gap, which either side may hold.", "The moments are sizes, for each element's outermost atoms, however deep those lie. Each is within a sphere whose radius is about 0.4 of its atom's shortest bond, so a change in that bond at the face changes the value by that alone.", "The cut breaks 19.9 Cs–F (3.19 to 3.21 Å), 2.5 Co–F (1.95 Å) and 2.5 K–F (2.57 Å) bonds per nm², for the two new faces together.", "The slab's two sides differ, so its energy and stress are their means, and any pair of numbers is in the order of the terminations.", "The slab is bare and stoichiometric. A learned potential (PET-OMat) chose its cut and starting positions, from which r²SCAN+U relaxed it, with its middle held. A reconstruction may have been missed.", "The remaining notes are on the crystal's structure and ground state.", "In our tests on five chlorides and bromides, the gap in r²SCAN with a U was up to 1.5 eV too narrow. We have tested no fluoride, whose gap may be several eV too narrow.", "r²SCAN+U can choose the wrong magnetic order, or give one to a crystal that really has none.", "With a U, an order of the d orbitals can distort a crystal far more than it really does."], "caution": "Some of these results are doubtful; see the notes after them.", "structure": {"cell": {"a": 6.325, "b": 6.371, "c": 9.047}, "sites": [["Cs", "4i", 0, 0, 0.2508], ["K", "2b", 0, 0.5, 0.5], ["Co", "2d", 0.5, 0, 0.5], ["F", "4j", 0.5, 0, 0.2841], ["F", "8n", 0.211, 0.2843, 0]], "relaxed_in": "r²SCAN+U (U = 2.3 eV on Co)", "starting_structure": "a calculated one from the Materials Project", "slab": {"atoms": 100, "thickness_A": 22.6, "surface_cell": {"a": 6.37, "b": 12.65, "gamma": 90.0}}}, "values": {"mean_surface_energy_J_per_m2": 0.38, "ionisation_energy_eV": [7.12, 6.38], "electron_affinity_eV": [4.58, 3.84], "filled_surface_states_above_valence_top_eV": 0.59, "mean_tensile_surface_stress_averaged_over_directions_N_per_m": 0.4, "outer_atoms_move_out_from_slab_middle_A": [{"F": {"least": -0.17, "greatest": 0.14}, "K": 0.19, "Co": -0.21}, {"F": -0.06}], "moment_within_spheres_of_topmost_atoms_μB": [{"Co": 3.04}, {"Co": 3.15}], "their_moment_within_spheres_in_the_crystal_μB": [{"Co": 3.16}, {"Co": 3.16}]}, "ground_state": {"method": "r²SCAN+U", "program": "dft", "energy_above_hull_meV_per_atom": 0, "magnetic_order": "antiferromagnetic", "kind_of_order_is_decided_in_this_method": false}, "notes_on_the_results": {"notes": ["A calculation of the band edges in HSE06 failed, since the slab's spins changed in one of its runs.", "In the slab's middle, the orbitals that have a U started from the crystal's own filling. Near its faces they went on from a thinner slab's, which had started from that too. The free atoms were slightly shaken. Some or all of the outer Co ions ended in another filling than the crystal's. The outer ions' other fillings weren't searched, and one may lie lower.", "Another cut of this face gives 0.43 J/m².", "The remaining notes are on the crystal's structure and ground state.", "The crystal's structure is within 0.1 Å of space group Fm-3m.", "The crystal's relaxation began in space group Fm-3m with 10 atoms in the primitive cell, and didn't keep that symmetry.", "The magnetic order is undecided, since the lowest states are too close to rank with confidence."]}, "run_times": {"this_property": ["The learned potential PET-OMat, first guess at the structure, which DFT may not use (20 atoms): 13 s on 4 vCPUs (AMD EPYC).", "The learned potential PET-OMat, screening and relaxations of candidate slabs, 4 runs: from 91 s (at most 96 atoms, 1 face) to 5.3 min (at most 96 atoms, 9 faces) on 16 vCPUs (AMD EPYC), summing to 12 min.", "r²SCAN+U single point, 20 runs (spin-polarised): from 23 s (60 atoms, 2 k-points, cell with vacuum) to 11 min (100 atoms, 8 k-points, cell with vacuum) on 16 vCPUs, summing to 57 min.", "r²SCAN+U relaxation in a fixed cell, 13 runs (spin-polarised): from 48 s (20 atoms, 48 k-points, 5 steps) to 11 min (60 atoms, 6 k-points, cell with vacuum, 6 steps) on 16 vCPUs, summing to 66 min.", "r²SCAN+U single point with band energies, 5 runs (8 k-points, bands at 17 k-points, spin-polarised, cell with vacuum): from 4.4 min (80 atoms) to 10 min (100 atoms) on 16 vCPUs (Intel Xeon), summing to 40 min.", "r²SCAN+U single point with band energies (20 atoms, 24 k-points, bands at 1 k-point, spin-polarised): 28 s on 4 vCPUs (Intel Xeon).", "HSE06 single point with band energies (20 atoms, 24 k-points, bands at 1 k-point, spin-polarised): 1.9 min on 16 vCPUs (Intel Xeon).", "HSE06 single point, 4 runs (spin-polarised, cell with vacuum): from 2.4 h to 4.4 h (both of those: 60 atoms, 2 k-points) on 16 vCPUs, summing to 12 h.", "HSE06 single point, with its SCF unconverged, 2 runs (60 atoms, 2 k-points, spin-polarised, cell with vacuum): 18 to 19 min each on 16 vCPUs (Intel Xeon).", "HSE06 single point, unfinished (60 atoms, 2 k-points, spin-polarised, cell with vacuum): 5.0 h on 16 vCPUs (Intel Xeon).", "Together these used 336 vCPU-hours.", "These runs were for 5 cuts of its faces together."]}}